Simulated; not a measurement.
{"formula": "CoGa2TeO6", "space_group": "C2/c", "property": "relaxed structure and formation energy", "method": {"name": "r²SCAN+U (U = 2.3 eV on Co)", "program": "dft", "known_error": "On oxides and halides with a U in our tests, it missed measured formation enthalpies by 0.03 eV per atom and volumes by 1% on average. Its competing phases and elements may have used any of our builds. Put on one zero, their energies agreed within 0.13 meV per atom in nine of ten, but about one magnetic run in fifty ended in another state."}, "notes": ["A learned potential took the relaxation's first steps, and DFT finished it. No distortion of lower symmetry was looked for, except any that an order of spins or orbitals brings, so the crystal may be unstable against one.", "The values with spin–orbit coupling rest on a further run, with no atom moved and the spins started along c. All the others leave it out.", "The hull is built from a list of measured and predicted phases of these elements, in the same method. Most of those were relaxed by a learned potential and then loosely by DFT, which in a few left the potential's cell as it was.", "The energies of the metals with a U, and of O₂, F₂ and Cl₂, each have a shift that is fitted to measured formation enthalpies.", "A label such as O1 counts that element's sites, in the structure's order.", "Our list of phases has no other structure of this formula, so none was compared.", "Its gap is called direct or indirect in the zone of the magnetic cell, which is twice as large as the crystal's primitive cell and folds its bands.", "In our tests on oxides, the gap in r²SCAN with a U missed measured ones by 0.5 eV on average, and was about as often too wide as too narrow.", "r²SCAN+U can choose the wrong magnetic order, or give one to a crystal that really has none."], "caution": "Some of these results are doubtful; see the notes after them.", "structure": {"cell": {"a": 10.338, "b": 8.643, "c": 5.548, "beta": 103.12}, "sites": [["Co", "4e", 0, 0.0939, 0.25], ["Ga", "8f", 0.2115, 0.4024, 0.2643], ["Te", "4e", 0, 0.7185, 0.25], ["O", "8f", 0.1001, 0.1083, 0.6425], ["O", "8f", 0.1172, 0.2366, 0.1029], ["O", "8f", 0.1647, 0.4312, 0.558]], "relaxed_in": "r²SCAN+U (U = 2.3 eV on Co)", "before_relaxation": {"source": "a calculated one from the Alexandria database", "space_group": "C2/c", "cell": {"a": 10.376, "b": 8.814, "c": 5.584, "beta": 102.73}, "sites": [["Co", "4e", 0, 0.0938, 0.25], ["Ga", "8f", 0.2089, 0.4028, 0.2664], ["Te", "4e", 0, 0.7201, 0.25], ["O", "8f", 0.1011, 0.1061, 0.6417], ["O", "8f", 0.1167, 0.2366, 0.1058], ["O", "8f", 0.1596, 0.432, 0.5606]]}}, "values": {"formation_energy_eV_per_atom": -1.667, "energy_above_hull_meV_per_atom": 59, "band_gap_eV": 3.18, "gap_is_direct": false, "least_direct_gap_eV": 3.25, "density_g_per_cm3": 5.81, "volume_Å3_per_atom": 12.07, "magnetic_order": "antiferromagnetic", "kind_of_order_is_decided_in_this_method": true, "net_moment_μB_per_formula_unit": 0.0, "formation_energy_with_spin_orbit_eV_per_atom": -1.661, "band_gap_with_spin_orbit_eV": 3.15, "dimensions_of_bonding": 3, "is_polar": false, "nearest_neighbours_Å": {"Ga–O": 1.82, "Te–O": 1.99, "Co–O": 2.03}, "neighbours": {"Co": "6 O (2 at 2.03, 2 at 2.18 and 2 at 2.19 Å) [CoO₆ octahedron, angles 74 to 105°]", "Ga": "4 O at 1.82 to 1.90 Å [GaO₄ tetrahedron, angles 103 to 119°]", "Te": "4 O (2 at 1.99 and 2 at 2.09 Å)", "O1": "1 Ga at 1.90 Å, 1 Te at 1.99 Å and 2 Co at 2.18 and 2.19 Å", "O2": "1 Ga at 1.85 Å, 1 Co at 2.03 Å and 1 Te at 2.09 Å", "O3": "2 Ga at 1.82 and 1.83 Å (125° apart)"}, "shortest_distances_of_other_pairs_Å": {"Co–Co": 3.21, "Ga–Ga": 3.25, "Co–Ga": 3.43}, "lowest_mixture_of_other_formulas": [{"formula": "Co2Te3O8", "space_group": "C2/c", "share_of_atoms": 0.433, "formation_energy_eV_per_atom": -1.256, "structure_is_from": "the Materials Project"}, {"formula": "Ga2O3", "space_group": "C2/m", "share_of_atoms": 0.333, "formation_energy_eV_per_atom": -2.176, "structure_is_from": "the Materials Project"}, {"formula": "CoGa2O4", "space_group": "Fd-3m", "share_of_atoms": 0.233, "formation_energy_eV_per_atom": -1.956, "structure_is_from": "the Materials Project"}], "energy_above_that_mixture_meV_per_atom": 59}, "notes_on_the_results": {"notes": ["Through its 6 O, Co shares edges with 2 Co and 3 Te, and corners with 6 Ga. Through its 4 O, Ga shares corners with 3 Co, 2 Ga (Ga–O–Ga 125°) and 2 Te. Through its 4 O, Te shares edges with 3 Co, and corners with 4 Ga.", "The formation energy is relative to Co's fitted energy, α-Ga, trigonal Te and O₂'s fitted energy.", "Occupations of the d shells' natural orbitals, out of 1 for each spin, with U = 2.3 eV on Co: Co, majority 1.00 × 3, 0.99 × 2 and minority 1.00, 0.99, 0.13, 0.09, 0.04.", "The electrons with a U may settle in several states, and this is the lowest that a search found in this cell."]}, "run_times": {"relaxation_and_ground_state": ["The learned potential PET-OMat, first guess at the structure, which DFT may not use (20 atoms): 6 s on 4 vCPUs (AMD EPYC).", "r²SCAN+U single point, 8 runs (20 atoms): from 13 s (48 k-points, light settings) to 31 s (48 k-points, spin-polarised, light settings) on 4 vCPUs (AMD EPYC), summing to 3.0 min.", "r²SCAN+U single point, 13 runs (spin-polarised): from 9 s (20 atoms, 4×4×4 k-mesh, light settings) to 65 s (40 atoms, 90 k-points) on 16 vCPUs (AMD EPYC), summing to 4.1 min.", "r²SCAN+U search for the lowest filling of the orbitals (20 atoms, 12 k-points, spin-polarised, light settings): 4.8 min on 4 vCPUs (AMD EPYC).", "r²SCAN+U search for the lowest filling of the orbitals (40 atoms, 8 k-points, spin-polarised, light settings): 17 s on 16 vCPUs (AMD EPYC).", "r²SCAN+U relaxation (20 atoms, 48 k-points, spin-polarised, 7 steps): 23 s on 16 vCPUs (AMD EPYC).", "r²SCAN+U single point with band energies, 5 runs (40 atoms, spin-polarised): from 19 s (18 k-points, bands at 13 k-points) to 1.8 min (90 k-points, bands at 108 k-points) on 16 vCPUs (AMD EPYC), summing to 5.2 min.", "r²SCAN+U+SOC single point with band energies (40 atoms, 18 k-points, bands at 13 k-points): 80 s on 16 vCPUs (AMD EPYC).", "Together these used 3.5 vCPU-hours."]}}